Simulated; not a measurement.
{"material": "amorphous Al₈₈La₁₂ oxide", "family": "amorphous high-κ oxides", "design": {"base": "Al", "second": "La", "second_percent": 12, "third": null, "third_percent": 0, "fourth": null, "fourth_percent": 0, "nitrogen": 0}, "nominal_atomic_percent": {"Al": 35.2, "La": 4.8, "O": 60.0}, "method": "One cell of this glass, which learned potentials quenched from the melt and DFT then relaxed. One cell's values scatter about the glass's. Springs kept the hot anions from pairing. So fast a quench leaves more disorder than a real glass has, and the composition may really crystallise or unmix. VASP then calculated the cells in r²SCAN+rVV10 at one k-point, without spin. A cell counts as relaxed if no force is over 0.15 eV/Å. A learned potential proposes how the ions follow a strain or a field, and directions in which it slides are pinned. That can leave one cell's modulus a fifth too high. The moduli are Voigt's averages, an upper bound. Neighbours are counted within 1.32 times the cation's usual distance to its three nearest anions, and their means are over the cations. The mean bond length averages each kind of bond's median. The formation energy is from the elements' crystals and molecules, whose runs had their own cutoff and k-meshes, with no correction. The electrons' responses are plain r²SCAN's. The spectrum is of independent electrons on a finer mesh, with the empty bands raised by HSE06's shift. Tauc's line is fitted where α is 30,000 to 200,000 per cm, and no gap is given where it ends well below the cells' lowest transitions. The index is at 633 nm, from ε∞ in a finite field, with that spectrum's dispersion.", "check_against_measurements": {"summary": "Against measurements on dense films and bulk glasses of oxides and oxynitrides, this method's mean error, and its root-mean-square error in a change, were: density 1% low and 5% (45 cases); Young's modulus 18% low and 21% (29 cases); index 1% high and 3% (34 cases); dielectric constant κ 3% low and 37% (76 cases); Tauc gap 13% low and 23% (31 cases, and 1 with no value). Over amorphous materials of all sorts, they were 1% high and 2% for 50 bond lengths, and 1% high and 13% for 53 coordination numbers. No formation energy or thermal conductivity was compared.", "properties": {"density": {"bar": "met", "least_change_taken_as_resolved": "12%"}, "Young's modulus": {"bar": "missed, with an error in a change of 21% (23% among films), against a bar of 11% and 64% for predicting no change", "least_change_taken_as_resolved": "26%"}, "refractive index": {"bar": "missed, with an error in a change of 4.1% among films, against a bar of 3.5% and 19% for predicting no change", "least_change_taken_as_resolved": "7%"}, "dielectric constant κ": {"bar": "missed, with an error in a change of 37% (45% among films), against a bar of 15% and 90% for predicting no change", "least_change_taken_as_resolved": "57%"}, "Tauc gap": {"bar": "missed, with an error in a change of 23%, against a bar of 9% and 39% for predicting no change", "least_change_taken_as_resolved": "26%"}, "mean bond length": {"bar": "missed, with an error in a change of 2.7% among films, against a bar of 2% and 22% for predicting no change", "least_change_taken_as_resolved": "4%"}, "mean coordination number": {"bar": "missed, with an error in a change of 13% (15% among films), against a bar of 10% and 69% for predicting no change", "least_change_taken_as_resolved": "17%"}}}, "atoms_in_the_cell": {"Al": 35, "La": 5, "O": 60}, "density_g_per_cm3": 3.629, "youngs_modulus_gpa": 129.265, "mean_coordination": 4.825, "mean_bond_length_angstrom": 1.934, "formation_energy_ev_per_atom": -3.289, "static_dielectric_constant": 11.703, "refractive_index": 1.72, "tauc_gap_ev": 6.255, "bulk_modulus_gpa": 95.563, "shear_modulus_gpa": 50.71, "electronic_dielectric_constant": 2.913, "hse06_gap_between_levels_at_gamma_ev": 5.458, "failures": [], "structure_from_the_learned_potential": {"cubic_cell_side_angstrom": 10.62, "positions_angstrom": {"Al": [[1.994, 6.106, 4.665], [0.661, 8.578, 1.562], [4.474, 1.018, 2.569], [10.487, 6.048, 2.326], [8.618, 1.384, 7.036], [8.195, 9.356, 3.948], [2.431, 6.098, 1.27], [9.699, 1.634, 4.203], [4.543, 10.142, 10.345], [7.435, 6.54, 8.481], [6.495, 3.776, 7.007], [10.471, 8.383, 7.769], [4.161, 3.828, 1.662], [5.765, 0.698, 8.228], [6.472, 1.057, 5.176], [4.919, 6.021, 0.011], [2.396, 7.615, 9.602], [8.053, 7.759, 1.122], [0.143, 0.228, 2.506], [3.556, 0.598, 5.649], [7.941, 2.569, 9.498], [6.332, 3.299, 3.618], [3.258, 7.973, 6.031], [8.918, 4.55, 3.779], [7.835, 4.523, 1.16], [4.716, 2.838, 9.768], [10.274, 0.148, 9.904], [0.947, 9.275, 4.919], [0.788, 0.734, 6.553], [6.69, 8.542, 6.156], [4.778, 8.149, 8.406], [7.775, 9.451, 8.933], [10.429, 6.1, 9.691], [2.534, 1.507, 8.718], [9.249, 7.244, 5.275]], "La": [[7.355, 0.562, 1.399], [10.003, 4.456, 6.804], [5.697, 6.517, 3.462], [0.749, 3.234, 0.473], [2.929, 4.886, 7.794]], "O": [[4.248, 6.443, 1.597], [7.101, 6.186, 1.224], [9.014, 0.2, 3.124], [6.832, 9.885, 5.024], [0.482, 4.715, 8.775], [1.138, 0.978, 9.554], [7.767, 9.15, 0.05], [8.983, 1.319, 10.19], [4.985, 10.345, 1.382], [5.035, 8.368, 6.644], [8.763, 6.661, 9.633], [0.609, 9.63, 6.801], [0.024, 10.095, 0.877], [3.155, 7.354, 7.786], [9.775, 6.981, 6.914], [7.251, 4.829, 3.984], [6.311, 1.839, 9.688], [4.211, 2.138, 1.222], [3.166, 6.043, 9.998], [3.547, 1.123, 4.007], [7.406, 8.641, 2.557], [1.541, 6.217, 2.935], [9.643, 3.311, 4.704], [2.513, 4.289, 1.452], [6.078, 1.37, 3.424], [8.301, 1.232, 5.354], [1.569, 4.876, 5.89], [5.8, 9.684, 9.072], [7.513, 0.282, 7.838], [5.734, 6.813, 9.231], [9.592, 9.571, 8.797], [0.096, 1.948, 2.483], [4.886, 4.181, 3.177], [8.415, 4.024, 10.233], [1.48, 7.62, 5.381], [5.17, 0.755, 6.506], [5.139, 4.277, 0.164], [3.615, 8.866, 9.657], [7.262, 3.081, 2.024], [4.131, 0.902, 9.213], [2.857, 9.628, 5.498], [7.464, 8.184, 7.72], [7.321, 5.309, 7.257], [10.271, 1.806, 7.279], [1.068, 9.436, 3.057], [9.397, 4.658, 2.097], [3.731, 6.564, 4.97], [1.966, 7.826, 0.759], [7.505, 7.455, 5.058], [5.073, 3.554, 8.042], [9.705, 8.825, 4.722], [9.801, 7.582, 1.715], [0.555, 5.664, 0.625], [7.917, 2.856, 7.728], [2.875, 3.087, 9.398], [6.29, 2.916, 5.449], [2.427, 1.329, 6.941], [9.833, 5.997, 4.193], [0.458, 0.631, 4.826], [0.733, 7.514, 9.038]]}}, "structure_relaxed_by_dft": {"cubic_cell_side_angstrom": 10.594, "positions_angstrom": {"Al": [[1.991, 6.068, 4.654], [0.662, 8.555, 1.554], [4.462, 1.024, 2.551], [10.456, 6.036, 2.326], [8.606, 1.384, 7.019], [8.176, 9.311, 3.933], [2.416, 6.068, 1.257], [9.674, 1.632, 4.184], [4.534, 10.117, 10.316], [7.417, 6.531, 8.466], [6.485, 3.762, 6.998], [10.449, 8.366, 7.753], [4.15, 3.837, 1.664], [5.745, 0.711, 8.201], [6.461, 1.05, 5.164], [4.94, 6.016, 0.03], [2.393, 7.593, 9.579], [8.03, 7.743, 1.096], [0.155, 0.223, 2.515], [3.548, 0.598, 5.62], [7.921, 2.567, 9.481], [6.309, 3.296, 3.623], [3.243, 7.945, 6.015], [8.882, 4.534, 3.757], [7.789, 4.525, 1.147], [4.704, 2.805, 9.795], [10.253, 0.146, 9.881], [0.957, 9.245, 4.902], [0.792, 0.732, 6.529], [6.671, 8.524, 6.137], [4.762, 8.14, 8.378], [7.746, 9.438, 8.901], [10.394, 6.093, 9.673], [2.531, 1.507, 8.691], [9.237, 7.223, 5.266]], "La": [[7.347, 0.563, 1.399], [9.987, 4.442, 6.781], [5.672, 6.52, 3.465], [0.716, 3.222, 0.477], [2.949, 4.862, 7.778]], "O": [[4.227, 6.398, 1.609], [7.045, 6.181, 1.2], [8.994, 0.185, 3.118], [6.82, 9.86, 5.002], [0.467, 4.706, 8.756], [1.148, 0.96, 9.531], [7.748, 9.147, 0.042], [8.987, 1.339, 10.169], [4.967, 10.32, 1.381], [5.017, 8.343, 6.615], [8.731, 6.669, 9.637], [0.616, 9.605, 6.782], [0.031, 10.073, 0.878], [3.139, 7.333, 7.765], [9.754, 6.961, 6.909], [7.222, 4.836, 3.98], [6.309, 1.816, 9.693], [4.229, 2.146, 1.188], [3.169, 6.027, 9.982], [3.525, 1.125, 3.98], [7.383, 8.611, 2.538], [1.535, 6.191, 2.928], [9.614, 3.303, 4.681], [2.494, 4.26, 1.449], [6.057, 1.372, 3.417], [8.288, 1.228, 5.339], [1.569, 4.847, 5.888], [5.785, 9.663, 9.037], [7.494, 0.294, 7.817], [5.724, 6.811, 9.21], [9.564, 9.557, 8.768], [0.079, 1.947, 2.468], [4.855, 4.163, 3.191], [8.384, 4.033, 10.198], [1.477, 7.584, 5.368], [5.154, 0.748, 6.481], [5.146, 4.271, 0.175], [3.599, 8.851, 9.624], [7.247, 3.083, 2.035], [4.125, 0.909, 9.191], [2.851, 9.599, 5.473], [7.447, 8.165, 7.695], [7.285, 5.306, 7.238], [10.258, 1.809, 7.259], [1.077, 9.4, 3.051], [9.35, 4.668, 2.077], [3.726, 6.525, 4.969], [1.969, 7.801, 0.758], [7.498, 7.445, 5.036], [5.075, 3.504, 8.039], [9.692, 8.802, 4.713], [9.769, 7.568, 1.71], [0.55, 5.651, 0.625], [7.902, 2.85, 7.714], [2.866, 3.082, 9.384], [6.285, 2.906, 5.442], [2.43, 1.321, 6.916], [9.81, 5.976, 4.184], [0.462, 0.626, 4.802], [0.728, 7.505, 9.028]]}}, "run_times": ["melt and quench on the learned potential PET-MAD-S 1.6 (with VASP's single points, to correct its pressure), 6 runs (100 atoms): 5,329 to 7,285 s each on 4 vCPUs (AMD EPYC).", "r²SCAN+rVV10 relaxation in VASP, 6 runs (100 atoms): 277 to 762 s each on 16 vCPUs (AMD EPYC, Intel Xeon).", "r²SCAN response to a field in VASP, 4 runs (100 atoms): 789 to 1,455 s each on 16 vCPUs (AMD EPYC, Intel Xeon).", "r²SCAN+rVV10 force constants in VASP, 4 runs (100 atoms): 581 to 1,148 s each on 16 vCPUs (AMD EPYC, Intel Xeon).", "r²SCAN+rVV10 elastic constants in VASP, 6 runs (100 atoms): 857 to 1,275 s each on 16 vCPUs (AMD EPYC, Intel Xeon).", "HSE06 levels in VASP, 4 runs (100 atoms): 142 to 311 s each on 16 vCPUs (AMD EPYC, Intel Xeon).", "r²SCAN optical spectrum in VASP, 4 runs (100 atoms): 540 to 925 s each on 16 vCPUs (Intel Xeon)."]}